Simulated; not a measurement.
{"formula": "V4W5Cr", "space_group": "P4/mmm", "property": "orbital make-up of the electronic states", "method": {"name": "r²SCAN, with Löwdin's projections of the states", "program": "our DFT code", "known_error": "In our tests on 61 crystals, our DFT code and VASP agreed within 0.05 eV on a centre and 1 point on a share nine times in ten, but another choice of orbitals often changes a share by 10 to 60% of itself, and typically moves a centre by 0.1 eV, or by 0.3 for an early metal's d and 0.7 for a metal's p."}, "notes": ["Our DFT code projects the states on free atoms' orbitals, made orthogonal by Löwdin's method, and our own script averages over energy, so counts and shares are approximate.", "A shell's centre is the mean energy of the middle 80% of its filled states, over all its element's atoms, and its marks are the means around their 10% and 90% points. Its count includes its share of the bonds, so a formally empty shell has one too.", "Energies are from the Fermi level, and states are counted down to −17 eV. A shell may have gaps between its marks, so its centre is a mean and needn't be a level. Weight in a distant band can pull a mark far out, and the centre too.", "Densities of states are of both spins, and are converged to about 5%, except beside narrow peaks and in dips. Those at the Fermi level are averaged over about 0.1 eV, so beside a steep edge they take in its tail.", "The rest of the states lies in shells that aren't named, such as most elements' outer s, or in no orbital, as between the atoms. Most metals' empty p shells aren't projected on, so their neighbours' counts and shares take in part of that weight.", "These states are calculated without spin–orbit coupling, which would split W 5d.", "The remaining notes are on the crystal's structure and ground state.", "r²SCAN puts the magnetic metals Cr, Fe and Co too low in energy beside many of their compounds, so one that has been made can seem unstable, most of all where that element is among its competing phases."], "structure": {"cell": {"a": 3.052, "c": 15.302}, "sites": [["V", "2g", 0, 0, 0.1006], ["V", "2g", 0, 0, 0.3013], ["W", "1c", 0.5, 0.5, 0], ["W", "2h", 0.5, 0.5, 0.2018], ["W", "2h", 0.5, 0.5, 0.403], ["Cr", "1b", 0, 0, 0.5]], "relaxed_in": "r²SCAN", "starting_structure": "a calculated one from the Alexandria database"}, "values": {"filled_shells": {"V 3d": {"electrons_per_atom": 3.9, "centre_eV": -1.66, "lower_mark_eV": -3.8, "upper_mark_eV": -0.4}, "W 5d": {"electrons_per_atom": 5.0, "centre_eV": -2.33, "lower_mark_eV": -4.2, "upper_mark_eV": -0.6}, "Cr 3d": {"electrons_per_atom": 5.2, "centre_eV": -2.02, "lower_mark_eV": -4.1, "upper_mark_eV": -0.6}}, "states_at_the_fermi_level_per_eV_per_atom": 0.58, "mean_states_per_eV_per_atom_in_ranges_from_the_fermi_level": {"−1.5 to 0 eV": 1.33, "−0.3 to 0 eV": 0.84, "0 to 0.3 eV": 0.46, "0 to 1.5 eV": 0.54}, "shares_at_the_fermi_level_percent": {"V 3d": 41, "W 5d": 33, "Cr 3d": 7, "the rest": 19}, "states_at_the_fermi_level_per_eV_per_atom_of_its_element": {"V 3d": 0.6, "W 5d": 0.39, "Cr 3d": 0.38}}, "ground_state": {"method": "r²SCAN", "program": "our DFT code", "energy_above_hull_meV_per_atom": 35, "magnetic_order": "none"}, "notes_on_the_results": {"notes": ["Within 1.5 eV of the Fermi level the density of states, per eV and atom and averaged over about 0.1 eV, is highest (1.69) at −0.85 eV. It stays above half of that from −2.68 to −0.12 eV, which reaches beyond those 1.5 eV. Within 1.5 eV of the Fermi level it is lowest (0.37) at +0.55 eV."]}, "run_times": {"this_property": ["Our DFT code, r²SCAN single point with density of states (10 atoms, 432 k-points, 2,205-point k-mesh for the density of states): 17 s on 16 vCPUs (AMD EPYC)."]}}